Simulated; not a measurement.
{"formula": "Cu2Se", "space_group": "P42_12", "property": "band gap", "method": {"name": "HSE06, without phonons or spin–orbit coupling, but for the values that name the coupling", "program": "dft", "known_error": "In our tests on 80 compounds of Cu or Ag, HSE06 missed the measured gap by 0.35 eV on average, and was usually too narrow."}, "notes": ["HSE06's band edges were sought on its k-mesh, at points where the ground state's bands lie at or near their edges, and where its own levels pointed to a narrower gap. So a place that symmetry doesn't fix is usually taken from those bands, and is only rough.", "The change that spin–orbit coupling makes to the gap is from HSE06 made self-consistent with it.", "Coordinates of k are in the reciprocal axes of the conventional cell.", "The remaining notes are on the crystal's structure and ground state.", "r²SCAN puts Cu's and Ag's filled d levels too high, so such a compound's gap is typically 0.6 to 1.1 eV too narrow, and can close."], "structure": {"cell": {"a": 4.944, "c": 4.665}, "sites": [["Cu", "4e", 0.1848, 0.1848, 0], ["Se", "2c", 0, 0.5, 0.3171]], "relaxed_in": "r²SCAN", "starting_structure": "a calculated one from the Open Quantum Materials Database"}, "values": {"band_gap_eV": 0.17, "gap_type": "indirect", "valence_top_at": "near k = (0, 0, 0.25)", "conduction_bottom_at": "Γ", "least_direct_gap_eV": 0.38, "least_direct_gap_at": "near k = (0, 0, 0.17)", "band_gap_with_spin_orbit_eV": 0.14, "least_direct_gap_with_spin_orbit_eV": 0.34}, "measured": ["Measured on Cu2Se (phase not stated): band gap 1.2 eV (298 K, direct).", "Measured on Cu2Se (fluorite, Fm-3m): band gap 1.2 eV (300 K, direct, uncertain).", "Measured on Cu2Se (phase not stated): band gap 1.2 eV (possibly direct).", "Measured on Cu2Se (α, Fm-3m): band gap 1.25 eV.", "Measured on Cu2Se (phase not stated): band gap 1.4 eV (300 K, indirect)."], "ground_state": {"method": "r²SCAN", "program": "dft", "energy_above_hull_meV_per_atom": 39, "band_gap_eV": 0.0, "magnetic_order": "none"}, "notes_on_the_results": {"notes": ["The remaining notes are on the crystal's structure and ground state.", "The crystal's relaxation began in space group P2_1 with 6 atoms in the primitive cell, and ended within 0.03 Å of the higher symmetry of space group P42_12."]}, "run_times": {"this_property": ["HSE06 single point with band energies, 3 runs (6 atoms, 128 k-points): from 11 s (bands at 1 k-point) to 30 s (bands at 5 k-points) on 16 vCPUs, summing to 59 s.", "HSE06 single point (6 atoms, 128 k-points): 29 s on 16 vCPUs (Intel Xeon).", "r²SCAN+SOC single point with band energies (6 atoms, 250 k-points, with a search for the band edges over many further k-points): 9 s on 16 vCPUs (AMD EPYC).", "HSE06+SOC single point with band energies, 3 runs (6 atoms, 128 k-points): from 96 s (bands at 2 k-points) to 2.8 min (bands at 6 k-points) on 16 vCPUs (AMD EPYC), summing to 6.8 min.", "Together these used 2.2 vCPU-hours."]}}